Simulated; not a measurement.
{"formula": "Sc4Mg3", "space_group": "I4/mmm", "property": "magnetic ground state among collinear orders", "method": {"name": "r²SCAN", "program": "dft", "known_error": "On metals with no moment on V to Ni or in an f shell in our tests, it told rightly whether a magnet has a net moment or is an antiferromagnet in 4 of 7, gave moments to 7 of 18 that have no magnetic order, and made weak magnets' moments several times too large. Its competing phases and elements may have used any of our builds. Put on one zero, their energies agreed within 0.13 meV per atom in nine of ten, but about one magnetic run in fifty ended in another state."}, "notes": ["The moments are spins alone, and a site's is that within a sphere whose radius is about 0.4 of its atom's shortest bond.", "A label such as Sc1 counts that element's sites, in the structure's order.", "r²SCAN can give a metal moments that are too large, or that the real one lacks, and can choose the wrong order."], "caution": "Some of these results are doubtful; see the notes after them.", "structure": {"cell": {"a": 3.275, "c": 31.203}, "sites": [["Sc", "4e", 0, 0, 0.1435], ["Sc", "4e", 0, 0, 0.4281], ["Mg", "2a", 0, 0, 0], ["Mg", "4e", 0, 0, 0.2837]], "relaxed_in": "r²SCAN", "starting_structure": "a calculated one from the Alexandria database"}, "values": {"magnetic_order": "antiferromagnetic", "kind_of_order_is_decided_in_this_method": false, "net_moment_μB_per_formula_unit": 0.0, "site_moments_μB": {"Sc1": [0.39, -0.39], "Sc2": [0.36, -0.36]}, "list_of_orders": [{"order": "the ground state's order (spins opposed in none of the Sc1–Sc2 pairs at 3.22 Å, none of the Sc2–Sc2 pairs at 3.27 Å, none at 4.49 Å and all of the Sc1–Sc1 pairs at 7.04 Å)", "energy_meV_per_magnetic_atom": -0.6}, {"order": "parallel spins", "energy_meV_per_magnetic_atom": 0}, {"order": "spins opposed in none of the Sc1–Sc2 pairs at 3.22 Å, none of the Sc2–Sc2 pairs at 3.27 Å, all at 4.49 Å and none of the Sc1–Sc1 pairs at 7.04 Å", "energy_meV_per_magnetic_atom": 6.8}]}, "ground_state": {"method": "r²SCAN", "program": "dft", "energy_above_hull_meV_per_atom": 0}, "notes_on_the_results": {"notes": ["By their coarse meshes of k-points, the list's energies can be several meV off.", "The magnetic order is undecided, since the lowest states are too close to rank with confidence. One of them has a net moment of 2.1 μB per formula unit, and the values are for another. Spins are parallel out to 6.55 Å, and opposed in all of the Sc1–Sc1 pairs at 7.04 Å and in none of the Sc1–Sc2 pairs at 7.11 Å.", "This is the lowest state found from 16 collinear starts. The list's distances and energies, per Sc, are from rougher runs with fewer k-points, on the structure relaxed from parallel spins. With the full k-points, and relaxed only where that promised a gain, this state lies 1.0 meV per Sc below parallel spins. Relaxing this order promised next to no gain, so its structure is the one to which the parallel start relaxed. The list leaves out further states, from +7.5 up."]}}